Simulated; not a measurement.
{"property": "XPS core-level shifts at a defect", "host": "germanium", "formula": "Ge", "space_group": "Fd-3m", "defect": "Ga on a site of Ge next to Si on a site of Ge", "symbol": "Ga_Ge–Si_Ge(-1)", "charge": -1, "series": ["Core-level shifts of Ga in germanium", "Core-level shifts of Si in germanium", "Core-level shifts of the host's atoms around a guest on a site of Ge next to Si on a site of Ge in germanium"], "method": "Every value is calculated by DFT, and not measured, in the plane-wave PAW program VASP 6.6.1. The cell has 216 sites, on the measured lattice (at 298 K, doi:10.1107/S0021889875010965), with one mean-value k-point, a cutoff of 410 eV, a finer grid for the density than usual and the PAW files Ga_d_GW, Ge_GW and Si_GW. The Ge that gets a hole has Ge_d_GW instead, whose d shell is in the valence, both with the hole and without, but not in the relaxation or the table of atoms. The start is the lowest state of this charge in an earlier search of many sites, shapes and spins, in r²SCAN and HSE06. Its relaxation is in the meta-GGA r²SCAN, as a closed shell. That state's bonds, charges and core levels are used to choose at most three atoms, within 5.5 Å of the defect. On that structure, r²SCAN, the screened hybrid HSE06 and the GGA PBEsol give each one's binding energy as the difference of two total energies (ΔSCF), without and with a whole core hole. Its electron leaves the cell, the valence electrons relax, and the atoms and the other core electrons are held. The hole has no spin, and there is no spin–orbit coupling. Such an energy holds a constant of the PAW file, so only its shift is given, from a reference in the same supercell. Our own code aligns each cell with the perfect one by its far atoms' core levels, and takes out the potential of a charged defect's images, as Kumagai and Oba's point charges (Phys. Rev. B 89, 195205) in the crystal's calculated static permittivity. Bader charges are from critic2, with the smooth valence density summed in the whole density's basins, so they can differ from all-electron ones. The warm-ups start from neutral atoms' density, which in a charged cell draws a harmless warning from VASP's mixer (BRMIX).", "definitions": "A positive shift is to a higher binding energy. It's that between two peaks of one sample, with one Fermi level, in the limit of few defects. A defect that moves the Fermi level also moves all the peaks together, which isn't counted. A charged defect's own potential is counted, with no screening by free carriers or by a nearby defect of the other sign. The initial-state part is from the Kohn–Sham core level in the ground state, and the screening part is the rest, which is negative where the electrons screen the hole better than at the reference. The final state is the one that an SCF with a closed shell reached, and there are no satellites, widths or intensities. Few atoms lie beside a dilute defect, so a shift doesn't show that its peak could be seen. A small v is a vacancy.", "lab_check": "This method missed its lab check, whose mark was a mean miss of 25%. On 36 shifts of a host's atom with one or two known bonds changed, r²SCAN's mean miss was 0.63 eV, or 56% of the measured shifts' mean size (59% in HSE06 and 52% in PBEsol). Of the 34 that were measured at 0.3 eV or more, it gave 33 the right sign and 1 almost no shift, but it gave the smaller shift of Si–H in silicon the wrong sign. All are lines of O, C, Si, Ge or As, so no metal's line was checked, and none was measured at a lone defect in a bulk crystal. They are of the same bond at a surface, at an interface or in a film, where its strain, screening and charge differ. Our shift was too large in 13 of the 14 where our defect was charged (mostly O–H), and too small in 15 of the 22 where it was neutral. On 6 shifts between two forms of a guest, mostly in heavily doped or implanted samples, r²SCAN's mean miss was 2.55 eV (89%), with every sign right. Most of that miss is from two shifts in SiO₂ between forms of opposite charge, which it made about 2.5 times too large.", "known_error": "In our tests in r²SCAN, a cell about twice as large moved 35 shifts at 16 charged defects by a mean 0.02 eV (1.5% of their mean size) and at most 0.08, and 12 shifts at 6 neutral ones by a mean 0.04 eV (6%) and at most 0.15, at a deep defect in silicon. A cutoff of 600 eV with harder PAW files for the light elements moved 20 shifts by a mean 0.01 eV (0.7%). Like atoms' core levels in the perfect cells differ by up to 0.04 eV, and mostly by under 0.01, so a shift of under 0.1 eV means little. Searching 61 defects again, with three times the random moves, found a lower state at 7 of their 183 stable charges (4%).", "notes": ["With one k-point, atoms that should be alike beside a deep defect in silicon can differ in their places and shifts, and the most shifted of them is the one given. This host's narrow gap probably gives it the same error.", "In our tests on a few gas molecules, the frozen core of this PAW file for Si made Si 2p shifts about 10% larger than all-electron ΔSCF's in PySCF with bonds to F or Cl, and about 20% with bonds to O."], "lines": [{"line": "Ga 2p", "atom": "Ga1", "which": "the defect's own Ga", "neighbours_in_r²SCAN": "1 Si at 2.38 Å and 3 Ge at 2.43 Å", "Bader_charge_in_r²SCAN_e": 0.3, "against": "the line of Ga_Ge(-1) in the same crystal", "shift_eV": {"r²SCAN": -0.02, "HSE06": -0.02, "PBEsol": -0.02}, "agreement_between_methods": "The three methods agree that it's within 0.1 eV of zero. They span 0.00 eV.", "parts_in_r²SCAN_eV": {"initial_state": -0.01, "screening": -0.01}, "alignment_and_images_included_in_r²SCAN_eV": 0.01, "reference_sites_in_r²SCAN": [{"neighbours": "4 Ge at 2.42 to 2.43 Å", "Bader_charge_e": 0.34}]}, {"line": "Si 2p", "atom": "Si2", "which": "the defect's own Si", "neighbours_in_r²SCAN": "1 Ga at 2.38 Å and 3 Ge at 2.40 Å", "Bader_charge_in_r²SCAN_e": 0.26, "against": "the line of Si_Ge(0) in the same crystal", "shift_eV": {"r²SCAN": -0.57, "HSE06": -0.59, "PBEsol": -0.51}, "agreement_between_methods": "The three methods agree on the sign. They span 0.08 eV, or 14% of their mean size.", "parts_in_r²SCAN_eV": {"initial_state": -0.59, "screening": 0.02}, "alignment_and_images_included_in_r²SCAN_eV": -0.15, "reference_sites_in_r²SCAN": [{"neighbours": "4 Ge at 2.41 Å", "Bader_charge_e": 0.35}]}, {"line": "Ge 2p", "atom": "Ge6", "which": "the Ge whose bonds the defect changes most, or one of several such, which is on or near a site of its own, 2.4 Å from the nearest part of the defect", "neighbours_in_r²SCAN": "1 Ga at 2.43 Å and 3 Ge at 2.44 to 2.45 Å", "Bader_charge_in_r²SCAN_e": -0.09, "against": "the line of Ge in the perfect crystal", "shift_eV": {"r²SCAN": -0.52, "HSE06": -0.53, "PBEsol": -0.47}, "agreement_between_methods": "The three methods agree on the sign. They span 0.06 eV, or 12% of their mean size.", "parts_in_r²SCAN_eV": {"initial_state": -0.51, "screening": -0.01}, "alignment_and_images_included_in_r²SCAN_eV": -0.14, "reference_sites_in_r²SCAN": [{"neighbours": "4 Ge at 2.45 Å", "Bader_charge_e": 0.0}]}], "structure_in_r²SCAN": {"shape": "One Ga lies on a 4-fold site of Ge, with 1 Si at 2.38 Å and 3 Ge at 2.43 Å. One Si lies on a 4-fold site of Ge, with 1 Ga at 2.38 Å and 3 Ge at 2.40 Å. Those two atoms are 2.38 Å apart.", "largest_force_eV_per_Å": 0.02, "triplet_above_the_closed_shell_at_this_structure_and_k_point_eV": 0.68, "nearest_and_most_shifted_atoms": {"columns": "atom, x, y and z (Å from the defect's middle), Bader charge (e), and initial-state shift (eV; Ga 2p, Ge 2p and Si 2p) from its own site in the perfect crystal, or for one of the defect's own atoms from its reference. The initial-state shifts of Ge are rough here, with the d shell frozen, which has moved them by up to 0.6 eV, or more than their size", "rows": ["Ga1 0.689 -0.683 0.686 +0.30 -0.01", "Si2 -0.689 0.683 -0.686 +0.26 -0.59", "Ge3 -2.075 2.076 0.688 -0.11 -0.27", "Ge4 -2.075 -0.691 -2.079 -0.11 -0.27", "Ge5 0.690 2.073 -2.076 -0.10 -0.27", "Ge6 2.116 0.660 2.120 -0.09 -0.55", "Ge7 2.114 -2.121 -0.661 -0.09 -0.55", "Ge8 -0.660 -2.117 2.115 -0.08 -0.54", "Ge9 -3.491 0.680 2.137 -0.01 -0.17", "Ge10 -3.491 -2.140 -0.683 +0.00 -0.17", "Ge11 -0.682 3.489 2.137 -0.01 -0.17", "Ge12 -0.682 -2.140 -3.492 -0.01 -0.17", "Ge13 2.136 0.679 -3.492 -0.01 -0.17", "Ge14 2.137 3.489 -0.682 -0.01 -0.17", "Ge15 3.553 2.092 0.752 +0.00 -0.25", "Ge16 -2.091 -0.753 3.550 -0.01 -0.25", "Ge17 0.755 -3.556 -2.097 -0.01 -0.25"]}, "references": {"Ga_Ge(-1)": "One Ga lies on a 4-fold site of Ge, with 4 Ge at 2.42 to 2.43 Å.", "Si_Ge(0)": "One Si lies on a 4-fold site of Ge, with 4 Ge at 2.41 Å."}, "primitive_cell_Å": ["0.0000 2.8289 -2.8289", "-2.8285 -2.8288 0.0000", "0.0000 2.8289 2.8289"], "supercell_matrix": [[3, 6, 3], [3, 0, 3], [3, 0, -3]], "nearest_image_Å": 17}, "run_times": ["r²SCAN relaxation in VASP, with core levels and a triplet's single point, 3 runs (216 atoms): 640 to 1,577 s each on 16 vCPUs (AMD EPYC, Intel Xeon).", "r²SCAN relaxation of the perfect cell in VASP, with core levels (216 atoms): 403 s on 16 vCPUs (AMD EPYC).", "r²SCAN single point in VASP, and its Bader charges in critic2, 4 runs (216 atoms): 897 to 1,285 s each on 16 vCPUs (AMD EPYC).", "r²SCAN single points without a core hole and with each, in VASP, from a semilocal warm-up, 5 runs (216 atoms): 923 to 1,330 s each on 16 vCPUs (AMD EPYC, Intel Xeon).", "HSE06 single point without a core hole, in VASP, from a semilocal warm-up, 6 runs (216 atoms): 1,335 to 2,384 s each on 16 vCPUs (AMD EPYC, Intel Xeon).", "HSE06 single point with a core hole, in VASP, from a semilocal warm-up, 6 runs (216 atoms): 1,423 to 2,853 s each on 16 vCPUs (AMD EPYC, Intel Xeon).", "PBEsol single points without a core hole and with each, in VASP, from a semilocal warm-up, 5 runs (216 atoms): 281 to 874 s each on 16 vCPUs (AMD EPYC).", "PBEsol single point without a core hole, in VASP, from a semilocal warm-up (216 atoms): 180 s on 16 vCPUs (AMD EPYC)."]}